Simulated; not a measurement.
{"property": "adsorption energy", "adsorbate": "CCTBA", "adsorbate_name": "dicobalt hexacarbonyl tert-butylacetylene", "adsorbate_formula": "C12H10Co2O6", "surface": "a free monolayer of MoS₂", "series": ["Adsorption of CCTBA on layered materials, changing the material"], "definition": "The energy of the slab with one adsorbate, less those of the relaxed clean slab and the free adsorbate, so that a negative one means binding. It has no zero-point, thermal or spin–orbit term.", "method": "Plane-wave PAW DFT, with a dipole correction and Gaussian smearing of 0.01 eV, extrapolated to none. r²SCAN+rVV10 relaxed the slabs at a cutoff of 570 eV with a shifted 2×2 mesh. rev-vdW-DF2, RPBE-D3, HSE06-D3 and ωB97M-V are self-consistent single points on those structures, at 510 eV (570 for ωB97M-V). D3 is the dftd3 library's, with zero damping for RPBE and Becke–Johnson damping for HSE06. The free adsorbate is in a box, at Γ, relaxed from a conformer that the learned potential OrbMol chose. The DFT code's cutoffs are the middle of a smooth edge, and its single points have its search for lower electronic states. The slab's runs have no spin, and that with the adsorbate was tested for a magnetic state.", "slab": "The sheet has the bulk crystal's lattice, and one atom is held so that it can't drift. Its cell has 32 S and 16 Mo, and one adsorbate on one side, which is 0.72 per nm².", "search": "The learned potential PET-MAD with D3 and another learned potential proposed poses from 240 starts and 52 further moves. DFT took a few steps in 14 trials, and went on to relax 4. The search was for the whole molecule, and didn't look for its reactions, whose products may lie much lower. A further search with PET-MAD, from 80 more starts, let the molecule's ligands slip on its metal, and DFT's trials include its best whole poses. Starts were put in contact, so a barrier may lie between the gas and a structure here.", "known_errors": "Against 9 measured energies of hydrocarbons, N₂ and CO on graphite or graphene, r²SCAN+rVV10 passed our check. It missed them by 0.01 eV on average (3% of their mean), and changes between like cases by 0.02 eV (7%). The other methods' errors in the energies were 6% in rev-vdW-DF2 and 6% in RPBE-D3. None of those adsorbates had Co, so this case counts as unchecked. In 76 adsorptions of molecules on silicon and, less often, its oxide and nitride, mostly weak ones, the mean differences from our values corrected to CCSD(T) were 8% (0.05 eV) for r²SCAN+rVV10, 10% for rev-vdW-DF2, 12% for ωB97M-V, 15% for RPBE-D3 and 17% for HSE06-D3. In 70 random cases, two searches that were at least as thorough as this one differed by over 0.05 eV in five (by up to 1.2 eV, or about 50%), and in a sixth only one of them found a minimum with the molecule whole. So a lower structure is missed in a few per cent or more. In 25 cases, 1.3 to 2 times the area moved the energy by 0.02 eV on average (1%), and 0.19 at most. In 27 cases on nine crystalline faces, a slab half as thick again moved it by 0.01 eV on average (1%) and 0.08 at most, but on rutile TiO₂(110) the thickness moved it by up to 0.3 eV (12%).", "adsorption_energy_eV": {"r²SCAN+rVV10": -0.76, "rev-vdW-DF2": -0.72, "RPBE-D3": -0.83, "HSE06-D3": -1.12, "ωB97M-V": -0.93}, "agreement": "The 5 functionals agree on the sign. They span 0.40 eV, or 53% of r²SCAN+rVV10's value.", "log10_of_the_desorption_rate_per_s": {"about": "Only an estimate, which takes the binding energy for the barrier. Its prefactor of 1e16 per second is assumed, and could be off by two or three powers of ten. Each 0.1 eV of error in the energy is about another, and r²SCAN+rVV10 mostly binds too strongly, so the true rate is probably higher, and may lie outside the range. A reaction may come first.", "150 °C": {"r²SCAN+rVV10": 7, "range_over_the_functionals": [3, 7]}, "300 °C": {"r²SCAN+rVV10": 9, "range_over_the_functionals": [6, 10]}}, "in_r²SCAN+rVV10": {"geometry": {"about": "A bond here is a distance within 0.4 Å of the sum of two covalent radii, or 0.3 Å with H.", "binding": "No atom of it is within bonding distance of the surface, and it has no ordinary hydrogen bond.", "pair_that_comes_nearest_to_a_bond_ang": {"adsorbate H to surface S": 2.61}, "height_of_its_lowest_C_over_the_outermost_S_ang": 2.95, "its_most_changed_bonds_free_and_adsorbed_ang": {"Co–Co": [[2.445, 2.457]], "Co–C": [[1.944, 1.933], [1.965, 1.974], [1.94, 1.931], [1.966, 1.969]]}, "largest_move_in_the_slab_but_for_H_ang": {"S": 0.01}, "shortest_distance_to_its_periodic_images_ang": 4.79}, "parts_of_the_energy_eV": {"straining_the_slab": 0.0, "straining_the_adsorbate": 0.01, "between_its_periodic_images_without_the_slab": -0.02, "joining_the_two_in_those_shapes": -0.75}, "rVV10's_term_within_the_whole_eV": -0.66, "bader_charges_e": {"net_on_the_adsorbate's_atoms": -0.03}, "dipole_of_the_free_adsorbate_debye": 2.81, "shift_of_the_vacuum_level_on_adsorption_eV": 0.19, "structure": {"about": "In Å, from the slab's nearest atom, with z along the outward normal.", "cell_ang": [[12.693, 0.0, 0.0], [-6.346, 10.992, 0.0], [0.0, 0.0, 27.0]], "adsorbate": ["C 3.13 -1.87 3.68", "C 1.88 -1.34 4.40", "C 0.65 -2.11 3.89", "C 2.02 -1.54 5.90", "C 1.71 0.11 4.04", "C 1.61 0.89 2.95", "Co 2.76 1.76 4.24", "C 3.07 1.79 5.99", "O 3.26 1.80 7.12", "C 2.82 3.45 3.67", "O 2.87 4.53 3.29", "C 4.32 1.26 3.62", "O 5.34 0.97 3.20", "Co 0.32 1.49 4.27", "C -1.09 0.64 3.67", "O -2.02 0.11 3.27", "C 0.04 1.46 6.03", "O -0.13 1.43 7.16", "C -0.12 3.12 3.68", "O -0.40 4.15 3.27", "H 3.22 -2.94 3.85", "H 4.03 -1.39 4.06", "H 3.07 -1.69 2.60", "H 0.48 -1.92 2.82", "H 0.80 -3.18 4.03", "H -0.25 -1.82 4.43", "H 2.91 -1.02 6.28", "H 1.15 -1.15 6.44", "H 2.12 -2.60 6.14", "H 1.59 0.87 1.88"], "nearest_atoms_of_the_slab": ["S 0.00 0.00 0.00", "S 3.19 0.00 0.00", "S 1.60 2.76 0.01", "S 1.60 -2.74 0.00", "S 4.77 -2.74 0.01", "Mo 1.60 0.92 -1.55", "S 3.18 5.51 0.00", "S -3.17 0.00 0.00", "S 6.36 0.00 0.00", "S 0.01 5.50 0.01", "S -1.58 -2.74 0.01", "S 4.77 2.75 0.01", "S -1.58 2.75 0.01"]}}, "orbital_levels_from_the_vacuum_eV": {"about": "A thin slab's edges differ from a thick crystal's, and may be those of either face. An empty level within 1.2 eV of the vacuum is left out.", "r²SCAN+rVV10": {"clean_slab_over_the_whole_zone": {"highest_filled": -6.16, "lowest_empty": -4.4}, "free_adsorbate": {"highest_filled": -6.08, "lowest_empty": -3.33}, "clean_slab_on_the_mesh": {"highest_filled": -6.19, "lowest_empty": -4.34}, "with_the_adsorbate_on_the_mesh": {"highest_filled": -6.25, "lowest_empty": -4.53, "shares_of_those_on_the_adsorbate": [0.98, 0.0]}}, "HSE06": {"clean_slab_over_the_whole_zone": {"highest_filled": -6.38, "lowest_empty": -4.23}, "free_adsorbate": {"highest_filled": -6.54, "lowest_empty": -2.63}, "clean_slab_on_the_mesh": {"highest_filled": -6.44, "lowest_empty": -4.16}, "with_the_adsorbate_on_the_mesh": {"highest_filled": -6.63, "lowest_empty": -4.35, "shares_of_those_on_the_adsorbate": [0.03, 0.0]}}}, "runs_below": "They are those on the slab with its adsorbate, and any that ran out of memory. The references' had like inputs, and are left out with their warnings. The first steps were stopped after six on purpose, which the DFT code can call a failure.", "run_times": ["relaxations with a learned potential, and not DFT (78 atoms): 39 s on one shared H100.", "search for poses with the learned potential PET-MAD-S 1.6.0 and D3, 2 runs (78 atoms): 676 to 943 s each on 16 vCPUs (AMD EPYC, Intel Xeon).", "r²SCAN+rVV10 first steps from several poses in the DFT code, 4 runs (78 atoms): 431 to 992 s each on 8 vCPUs (AMD EPYC, Intel Xeon).", "r²SCAN+rVV10 relaxation, 6 runs (78 atoms): 106 to 308 s each on 8 vCPUs (AMD EPYC, Intel Xeon).", "run in the DFT code that needed more memory, 2 runs: 392 to 427 s each on 8 vCPUs (AMD EPYC).", "r²SCAN+rVV10 single point, 2 runs (78 atoms): 394 to 424 s each on 16 vCPUs (AMD EPYC).", "rev-vdW-DF2 and RPBE single points (78 atoms): 96 s on 8 vCPUs (AMD EPYC).", "HSE06 single point (78 atoms): 21 s on one H200.", "ωB97M-V single point (78 atoms): 63 s on one H200."]}